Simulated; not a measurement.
{"formula": "Ca4OCl6", "space_group": "P6_3mc", "property": "elastic stiffness", "method": {"name": "r²SCAN, from the stresses under strains of about 1% with the atoms relaxed, at 0 K", "program": "dft", "known_error": "In our tests of r²SCAN on semiconductors and insulators without moments, the bulk modulus was typically 6% from the measured one (167 crystals), and the shear modulus 4%, mostly too high (57)."}, "notes": ["The constants are the independent ones, in Voigt's notation, with x along a and y in the plane of a and b.", "The first three moduli are a polycrystal's, as Hill's means of Reuss's and Voigt's bounds, and they give the sound speeds and the Debye temperature. The hydrostatic bulk modulus is a single crystal's, in the limit of zero pressure. The minimum conductivity is Cahill's estimate of what vibrations alone would carry in the same solid fully disordered, at high temperature, and isn't the crystal's.", "An elastically stable crystal can still have unstable vibrations.", "The remaining notes are on the crystal's structure and ground state.", "The gap of a halide in r²SCAN is typically 25 to 35% too narrow, by our tests."], "structure": {"cell": {"a": 9.055, "c": 6.849}, "sites": [["Ca", "2b", "1/3", "2/3", 0], ["Ca", "6c", 0.1985, 0.8015, 0.4267], ["O", "2b", "1/3", "2/3", 0.3209], ["Cl", "6c", 0.1372, 0.8628, 0.0425], ["Cl", "6c", 0.4635, 0.5365, 0.7178]], "relaxed_in": "r²SCAN", "starting_structure": "a calculated one from the Materials Project"}, "values": {"bulk_modulus_GPa": 44.6, "shear_modulus_GPa": 18.7, "young_modulus_GPa": 49.1, "poisson_ratio": 0.32, "elastically_stable": true, "elastic_constants_GPa": {"C11": 70.5, "C12": 35.3, "C13": 28.0, "C33": 78.0, "C44": 17.1}, "density_g_per_cm3": 2.66, "hydrostatic_bulk_modulus_GPa": 44.6, "bulk_modulus_bounds_GPa": [44.6, 44.6], "shear_modulus_bounds_GPa": [18.5, 18.9], "universal_anisotropy_index": 0.11, "bulk_over_shear_modulus": 2.39, "young_moduli_along_x_y_z_GPa": [49.9, 49.9, 63.2], "linear_compressibilities_along_x_y_z_per_TPa": [7.48, 7.48, 7.45], "longitudinal_sound_speed_km_per_s": 5.12, "transverse_sound_speed_km_per_s": 2.65, "mean_sound_speed_km_per_s": 2.97, "debye_temperature_K": 315, "minimum_lattice_thermal_conductivity_W_per_m_K": 0.74}, "ground_state": {"method": "r²SCAN", "program": "dft", "energy_above_hull_meV_per_atom": 0, "magnetic_order": "none"}, "run_times": {"this_property": ["r²SCAN relaxation in a fixed cell for the elastic constants, 5 runs (22 atoms, 80 k-points): from 14 s (2 steps) to 41 s (4 steps) on 16 vCPUs (AMD EPYC), summing to 2.3 min."]}}